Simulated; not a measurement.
{"formula": "Ti2FeAl", "space_group": "P4/mmm", "property": "magnetic ground state among collinear orders", "method": {"name": "r²SCAN", "program": "dft", "known_error": "On metals of V to Ni other than oxides and halides in our tests, it told rightly whether a magnet has a net moment or is an antiferromagnet in 82 of 96, made strong magnets' net moments 14% too large on average, and gave moments to 13 of 22 that have no magnetic order. Its competing phases and elements may have used any of our builds. Put on one zero, their energies agreed within 0.13 meV per atom in nine of ten, but about one magnetic run in fifty ended in another state."}, "notes": ["The moments are spins alone, and a site's is that within a sphere whose radius is about 0.4 of its atom's shortest bond.", "Moments that are too large can reverse the polarisation's sign, as they do in iron.", "r²SCAN puts the magnetic metals Cr, Fe and Co too low in energy beside many of their compounds, so one that has been made can seem unstable, most of all where that element is among its competing phases.", "In our tests r²SCAN made most magnetic metals' net moments too large, a few by over half. A weak moment can be several times too large, and even a large one may not be real."], "caution": "Some of these results are doubtful; see the notes after them.", "structure": {"cell": {"a": 3.118, "c": 6.108}, "sites": [["Ti", "2g", 0, 0, 0.2264], ["Fe", "1c", 0.5, 0.5, 0], ["Al", "1d", 0.5, 0.5, 0.5]], "relaxed_in": "r²SCAN", "starting_structure": "a calculated one from the Alexandria database"}, "values": {"magnetic_order": "ferrimagnetic", "kind_of_order_is_decided_in_this_method": false, "net_moment_μB_per_formula_unit": 0.39, "magnetisation_T": 0.077, "site_moments_μB": {"Ti": -0.54, "Fe": 1.92}, "spin_polarisation_at_fermi_level_percent": -19, "list_of_orders": [{"order": "parallel spins on Fe with Ti opposed", "energy_meV_per_magnetic_atom": 0}, {"order": "spins opposed in none of the Fe–Fe pairs at 3.12 Å, none at 4.41 Å and all at 6.12 Å", "energy_meV_per_magnetic_atom": 4.4}, {"order": "spins opposed in 1/4 of the Fe–Fe pairs at 3.12 Å, half at 4.41 Å and none at 6.12 Å", "energy_meV_per_magnetic_atom": 99}, {"order": "spins opposed in half of the Fe–Fe pairs at 3.12 Å, all at 4.41 Å and none at 6.12 Å", "energy_meV_per_magnetic_atom": 146}, {"order": "spins opposed in all of the Fe–Fe pairs at 3.12 Å, none at 4.41 Å and none at 6.12 Å", "energy_meV_per_magnetic_atom": 227}]}, "ground_state": {"method": "r²SCAN", "program": "dft", "energy_above_hull_meV_per_atom": 21}, "notes_on_the_results": {"notes": ["By their coarse meshes of k-points, the list's energies can be several meV off.", "The polarisation is averaged over about 0.1 eV, and is negative since it favours the minority spin.", "The magnetic order is undecided, since the lowest states are too close to rank with confidence. One of them has opposed spins and no net moment, and the values are for another.", "This is the lowest state found from 14 collinear starts. The list's distances and energies, per Fe, are from rougher runs with fewer k-points, on the structure relaxed from parallel spins. With the two compared states relaxed and with the full k-points, the best other state whose large spins aren't parallel lies 1.6 meV per Fe higher. The list leaves out further states, from +156 up."]}}